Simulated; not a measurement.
{"formula": "Ti2BiAs", "space_group": "P6_3/mmc", "property": "orbital make-up of the electronic states", "method": {"name": "r²SCAN, with Löwdin's projections of the states", "program": "our DFT code", "known_error": "In our tests on 61 crystals, our DFT code and VASP agreed within 0.05 eV on a centre and 1 point on a share nine times in ten, but another choice of orbitals often changes a share by 10 to 60% of itself, and typically moves a centre by 0.1 eV, or by 0.3 for an early metal's d and 0.7 for a metal's p."}, "notes": ["Our DFT code projects the states on free atoms' orbitals, made orthogonal by Löwdin's method, and our own script averages over energy, so counts and shares are approximate.", "A shell's centre is the mean energy of the middle 80% of its filled states, over all its element's atoms, and its marks are the means around their 10% and 90% points. Its count includes its share of the bonds, so a formally empty shell has one too.", "Energies are from the Fermi level, and states are counted down to −17 eV. A shell may have gaps between its marks, so its centre is a mean and needn't be a level. Weight in a distant band can pull a mark far out, and the centre too.", "Densities of states are of both spins, and are converged to about 5%, except beside narrow peaks and in dips. Those at the Fermi level are averaged over about 0.1 eV, so beside a steep edge they take in its tail.", "The rest of the states lies in shells that aren't named, such as most elements' outer s, or in no orbital, as between the atoms. Most metals' empty p shells aren't projected on, so their neighbours' counts and shares take in part of that weight.", "These states are calculated without spin–orbit coupling, which would split Bi 6p."], "structure": {"cell": {"a": 3.785, "c": 12.843}, "sites": [["Ti", "4f", "1/3", "2/3", 0.6014], ["Bi", "2c", "1/3", "2/3", 0.25], ["As", "2a", 0, 0, 0]], "relaxed_in": "r²SCAN", "starting_structure": "a calculated one from the Alexandria database"}, "values": {"filled_shells": {"Ti 3d": {"electrons_per_atom": 3.0, "centre_eV": -2.0, "lower_mark_eV": -5.6, "upper_mark_eV": -0.3}, "Bi 6s": {"electrons_per_atom": 1.7, "centre_eV": -11.21, "lower_mark_eV": -12.2, "upper_mark_eV": -9.3}, "Bi 6p": {"electrons_per_atom": 3.6, "centre_eV": -2.87, "lower_mark_eV": -5.0, "upper_mark_eV": -1.0}, "As 4s": {"electrons_per_atom": 1.6, "centre_eV": -11.84, "lower_mark_eV": -12.6, "upper_mark_eV": -10.5}, "As 4p": {"electrons_per_atom": 3.9, "centre_eV": -3.94, "lower_mark_eV": -5.4, "upper_mark_eV": -2.6}}, "states_at_the_fermi_level_per_eV_per_atom": 0.39, "mean_states_per_eV_per_atom_in_ranges_from_the_fermi_level": {"−1.5 to 0 eV": 0.58, "−0.3 to 0 eV": 0.55, "0 to 0.3 eV": 0.35, "0 to 1.5 eV": 1.21}, "shares_at_the_fermi_level_percent": {"Ti 3d": 91, "Bi 6p": 3, "As 4p": 1, "the rest": 4}, "states_at_the_fermi_level_per_eV_per_atom_of_its_element": {"Ti 3d": 0.72, "Bi 6s": 0.006, "Bi 6p": 0.051, "As 4s": 0.001, "As 4p": 0.022}}, "ground_state": {"method": "r²SCAN", "program": "our DFT code", "energy_above_hull_meV_per_atom": 29, "magnetic_order": "none"}, "notes_on_the_results": {"notes": ["Within 1.5 eV of the Fermi level the density of states, per eV and atom and averaged over about 0.1 eV, is highest (2.56) at the upper end of that range. Within 1.5 eV of the Fermi level it is lowest (0.33) at +0.10 eV."]}, "run_times": {"this_property": ["Our DFT code, r²SCAN single point with density of states (8 atoms, 363 k-points, 2,000-point k-mesh for the density of states): 33 s on 4 vCPUs (AMD EPYC)."]}}